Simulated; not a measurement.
{"formula": "Sr2PdAu3Zn4", "space_group": "P-4m2", "property": "electric field gradients and quadrupole couplings", "method": {"name": "r²SCAN", "program": "our DFT code", "known_error": "These runs use's own PAW data, which differ from the ground state's."}, "notes": ["The gradients are for atoms at rest. Vzz is the tensor's principal value of largest size. A coupling is the size of eQVzz/h, for the isotope's tabulated quadrupole moment Q (Stone, IAEA, INDC(NDS)-0833, 2021). A site's number counts its element's sites in the structure's order.", "Spin–orbit coupling is left out, which can move the gradients at and beside Au. In our tests it moved some heavy elements' by next to nothing, and Bi's in Bi₂Se₃ by over half.", "At Sr, Pd, Zn1, Zn2 and Zn3, a coarser mesh of k-points may change the gradient by up to a quarter, or by 0.04 × 10²¹ V/m² where it is small."], "structure": {"cell": {"a": 4.513, "c": 10.221}, "sites": [["Sr", "2g", 0, 0.5, 0.2435], ["Pd", "1a", 0, 0, 0], ["Au", "1b", 0.5, 0.5, 0], ["Au", "2g", 0, 0.5, 0.6296], ["Zn", "1c", 0.5, 0.5, 0.5], ["Zn", "1d", 0, 0, 0.5], ["Zn", "2g", 0, 0.5, 0.8802]], "relaxed_in": "r²SCAN", "starting_structure": "a calculated one from the Alexandria database"}, "values": {"sites": {"Sr": {"Vzz_1e21_V_per_m2": 0.39, "asymmetry": 0.38, "isotope": "87Sr", "quadrupole_coupling_size_MHz": 2.87, "highest_NQR_line_MHz": 0.473}, "Pd": {"Vzz_1e21_V_per_m2": 6.29, "asymmetry": 0.0, "isotope": "105Pd", "quadrupole_coupling_size_MHz": 100, "highest_NQR_line_MHz": 30.1}, "Au1": {"Vzz_1e21_V_per_m2": 21.4, "asymmetry": 0.0, "Vzz_axis": "along c", "isotope": "197Au", "quadrupole_coupling_size_MHz": 283, "highest_NQR_line_MHz": 141}, "Au2": {"Vzz_1e21_V_per_m2": -7.71, "asymmetry": 0.16, "Vzz_axis": "along c (towards a neighbouring Zn)", "isotope": "197Au", "quadrupole_coupling_size_MHz": 102, "highest_NQR_line_MHz": 51.2}, "Zn1": {"Vzz_1e21_V_per_m2": 1.69, "asymmetry": 0.0, "isotope": "67Zn", "quadrupole_coupling_size_MHz": 5.0, "highest_NQR_line_MHz": 1.5}, "Zn2": {"Vzz_1e21_V_per_m2": 1.92, "asymmetry": 0.0, "isotope": "67Zn", "quadrupole_coupling_size_MHz": 5.67, "highest_NQR_line_MHz": 1.7}, "Zn3": {"Vzz_1e21_V_per_m2": -2.39, "asymmetry": 0.02, "isotope": "67Zn", "quadrupole_coupling_size_MHz": 7.05, "highest_NQR_line_MHz": 2.11}}}, "ground_state": {"method": "r²SCAN", "program": "our DFT code", "energy_above_hull_meV_per_atom": 24, "magnetic_order": "none"}, "notes_on_the_results": {"notes": ["By Löwdin's projections in our DFT code, Au1's d orbitals hold 9.75 electrons, and dxy + dx²−y² − (dxz + dyz)/2 − dz² is −0.01, with z along the axis of Vzz; Au2's d orbitals hold 9.75 electrons, and dxy + dx²−y² − (dxz + dyz)/2 − dz² is 0.00, with z along the axis of Vzz. These counts move charge from anions to cations, so they compare only between sites with like neighbours, and to about 0.03 electron. A positive imbalance makes Vzz more positive, but uneven p orbitals, which aren't counted, often outweigh it.", "The gradient at Pd is what is left of large parts that cancel. In our repeats of gradients over 0.3 × 10²¹ V/m² that passed our other checks, our DFT code's and VASP's sizes differed by over a quarter at 3 of 36 sites of Pd.", "The gradient at Au1 and Au2 is less sure than the known error says. Those of linear gold(I) were 11 to 38% too small, and those of square-planar gold(III) up to 1.9 mm/s off, most of all where the measured one is near zero."]}, "run_times": {"this_property": ["Our DFT code, r²SCAN single point with electric field gradients (10 atoms, 1,960 k-points): 3.6 min on 4 vCPUs (Intel Xeon).", "Our DFT code, r²SCAN single point with electric field gradients on a coarser k-mesh as a check (10 atoms, 968 k-points): 1.8 min on 4 vCPUs (Intel Xeon).", "Our DFT code, r²SCAN single point (10 atoms, 432 k-points): 41 s on 4 vCPUs (AMD EPYC).", "Together these used 24 vCPU-minutes."]}}